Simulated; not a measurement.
{"formula": "Ba2CaUO6", "space_group": "C2/m", "property": "point defect", "of": {"defect": "Ca vacancy"}, "method": {"name": "r²SCAN supercell at one k-point, searched from several starting structures in PBEsol, corrected for its size, and set against HSE06's band edges", "program": "VASP 6.6.1, with our DFT code for the band edges and the permittivity, and pydefect 0.10.1 for the correction"}, "notes": ["Charges from +4 to −2 were calculated, in a supercell of 60 atoms whose images lie 10.6 Å apart. There, at one mean-value k-point, away from Γ, VASP relaxed 42 defect structures with PBEsol, and then, with r²SCAN, the best at each charge that the defect held. A relaxation stops, often at its first step in the second functional, once it is predicted to gain under 4 meV more in the first or 8 meV in the second, and that gain is counted. One that runs out of steps may have up to 50 meV left. The size correction (after Kumagai and Oba) uses a static permittivity of 14.0 to 19.5 by axis.", "The band edges are HSE06's, by our DFT code, 4.1 eV apart. Aligned by the mean electrostatic potential, HSE06's valence-band top lies 0.77 eV below r²SCAN's, and its conduction-band bottom 0.90 eV above r²SCAN's, whose gap is 2.44 eV with the supercell's settings. These values leave out spin–orbit coupling, which narrows the ground state's gap by 0.29 eV. Unless it is said below, a deep level stays put while those edges move, so its depth changes by that edge's shift.", "Only the nearest neighbours are listed, so longer bonds may be left out.", "The remaining notes are on the crystal's structure and ground state.", "Where empty 5f levels set the gap, that in r²SCAN can be far narrower than a hybrid functional's, and we haven't tested it against measurement.", "With spin–orbit coupling a gap in r²SCAN is usually too narrow, so it needn't be nearer the real one than the gap without."], "caution": "Some of these results are doubtful; see the notes after them.", "structure": {"cell": {"a": 10.617, "b": 6.117, "c": 6.193, "beta": 125.52}, "sites": [["Ba", "4i", 0.2502, 0, 0.7431], ["Ca", "2a", 0, 0, 0], ["U", "2d", 0, 0.5, 0.5], ["O", "4i", 0.2652, 0, 0.1902], ["O", "8j", 0.0413, 0.2621, 0.3063]], "relaxed_in": "r²SCAN", "starting_structure": "a calculated one from the Alexandria database"}, "values": {"stable_charges": null, "transition_levels": null, "formation_energy_with_fermi_level_at_valence_band_top_eV": null, "formation_energy_with_fermi_level_in_mid_gap_eV": null}, "ground_state": {"method": "r²SCAN", "program": "our DFT code", "energy_above_hull_meV_per_atom": 0, "magnetic_order": "none"}, "notes_on_the_results": {"notes": ["The defect's levels aren't settled, since at a charge of +3 the whole cell rearranged. Started from the same rearrangement, the perfect supercell gains nothing that matters in PBEsol, so the rearrangement is the defect's own, and reaches too far for this cell.", "The study goes on without counting those runs of the defect, so none of the numbers below is settled. As the Fermi level rises through the gap, the defect's charge goes from +4 to +2, then +1, then −2. (+4/+2) isn't settled: at a charge of +3, a state that holds its electron may be missing. Whatever that state's energy, the charges +4 and +2 cross 0.29 eV above the valence-band top and 3.82 eV below the conduction-band bottom. The charge of +2 may not be stable at all, since the state at a charge of +3 may lie lower. (+2/+1) lies 0.71 eV above the valence-band top and 3.41 eV below the conduction-band bottom. (+1/−2) lies 0.99 eV above the valence-band top and 3.13 eV below the conduction-band bottom. It takes more than one electron at once, but there the charge 0 lies 0.06 eV higher and −1 lies 0.02 eV higher with its hole self-trapped (and its self-interaction taken out), so near that a negative U isn't shown.", "At a charge of −2, its 6 nearest O (at first 2.33 Å away) move about 0.15 Å outwards. At a charge of +1, with one unpaired electron and 88% of the atoms' spin on two O, one O atom nearby moves 1.2 Å, and then has 1 O at 1.34 Å, while one other O atom moves 0.7 Å. At a charge of +2, one O atom nearby moves 2.0 Å towards the site, and then has 2 O at 1.47 Å. At a charge of +4, one O atom nearby moves 1.5 Å towards the site, and then has 1 O at 1.37 Å, while 2 other O atoms move 1.1 Å, and 4 atoms have between them formed 2 O–O bonds of 1.37 Å.", "Formation energy, not settled: 1.92 eV with the Fermi level in mid-gap (1.77 eV at the valence-band top and −2.20 eV at the conduction-band bottom), under the conditions of growth that favour the defect most, with a chemical potential, counted from the element at 0 K, of −5.85 eV for Ca, in equilibrium with O₂ gas at 1000 K and 1 bar and solid Ba₂UO₅ from Alexandria. Under the conditions that favour it least, it costs 3.63 eV more. Where the energy is below zero, the defect would form until it had moved the Fermi level.", "At a charge of +1 the defect can capture an electron from the conduction-band bottom, which frees 3.07 eV. Its luminescence isn't settled, since its levels aren't, so these numbers are only for information. The atoms then move, by 15.0 amu^½ Å in mass-weighted distance, and give 1.24 eV to phonons, so the emission peaks at 1.83 eV. Of that relaxation, 0.33 eV is the correction for the cell's size, mostly for the ions' polarisation beyond it. The motion and its forces are only those within the cell. By the forces that set off that motion, the phonons' mean energy is 77 meV, and so the Huang–Rhys factor is 16. That makes the band 0.73 eV wide at half its height in the cold, and 0.76 eV at 300 K. The two states' parabolas cross 0.67 eV up, which is the classical barrier to capture without light. Any error in HSE06's gap passes into these energies. This capture is at the level (+1/0), 1.05 eV above the valence-band top and 3.07 eV below the conduction-band bottom. That isn't among the levels above, since the state at a charge of 0 misses being stable by 0.06 eV where it comes nearest. In that state, one O atom nearby moves 1.0 Å, and then has 1 O at 1.50 Å, while 3 other O atoms move 0.6 to 1.0 Å.", "At a charge of +3, +1 and 0 at least one starting structure didn't settle, or rearranged the whole cell, and is left out. At a charge of 0 or above, the vacancy's holes can bond the anions around it in many ways. So further starting structures brought those anions together, or moved one towards the empty site. The most promising new structures, if any, were also relaxed in r²SCAN, and count where it finds them clearly lower. A still lower one isn't ruled out. Much of the conduction-band bottom lies on U, whose 5f levels r²SCAN misplaces, so the defect's levels are less sure than usual.", "These further numbers aren't settled. A state at a charge of +3 isn't counted, since this method can't put a further, loosely held hole on the same footing as the trapped first one. A state at a charge of +3 isn't counted, since the whole cell rearranged. If they are counted, then by r²SCAN's own states, at +4, +3, +2, +1, 0, −1 and −2, without the trapped one, (+4/+3) lies 0.04 eV above the valence-band top, (+3/+2) lies 0.54 eV above the valence-band top and the uncounted state at a charge of +3 misses being stable by 0.12 eV.", "Another form of this crystal is 1 meV per atom lower, so this one may be unstable to a distortion that this supercell can't hold."], "on_the_method": {"known_error": "This sort of defect wasn't checked systematically, but donors' levels deeper than 0.1 eV were 0.4 eV from measured ones on average, and anion vacancies' 0.6 eV; formation energies were 0.5 eV off for Schottky and Frenkel pairs, nearly all in halides, and a like calculation of neutral oxygen vacancies was 0.8 eV off."}}, "run_times": {"this_property": ["Our DFT code, r²SCAN single point (10 atoms, 60 k-points): 7 s on 4 vCPUs (Intel Xeon).", "Our DFT code, HSE06 single point with band energies (10 atoms, 60 k-points, bands at 7 k-points): 62 s on 16 vCPUs (Intel Xeon).", "Our DFT code, r²SCAN single point with band energies (10 atoms, 5×5×5 k-mesh, bands at 4 k-points): 13 s on 4 vCPUs (Intel Xeon).", "Our DFT code, r²SCAN DFPT Γ-point phonons, permittivity and Born charges with their ground state (10 atoms, 108 k-points, 288-point k-mesh for the field's response in a reduced basis, 768-point k-mesh for the sum of the electric susceptibility): 11 min on 16 vCPUs (Intel Xeon).", "pydefect, finite-size charge corrections, 46 runs: 2 to 6 s each on 4 vCPUs (AMD EPYC), summing to 2.0 min.", "Its runs, timed or not, include those on the perfect crystal, and any on an element, but not those behind its hull of competing phases."]}}